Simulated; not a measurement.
{"guest": "H", "face": "NiSi(010)", "about": "H in place of Si, from the face inwards. That bears on whether it gathers at the face of a growing film of NiSi, or is buried in it. The face was cut from the crystal with a = 5.16, b = 3.36, c = 5.60 Å, with Ni and Si outermost.", "method": "Plane-wave PAW DFT in VASP 6.6.1, with its usual datasets at 450 eV. rev-vdW-DF2 made the structures, from the proposals of the learned potential PET-MAD. RPBE, BEEF-vdW and r²SCAN+rVV10 are single points on those, with all lengths scaled to each one's own lattice. The face is an ideal one, in a small cell with no other defect, and energies are electronic unless they say otherwise. The slab is Ni28Si28, 10.0 Å thick with its lowest 16 atoms held, in a cell of 0.58 nm² by 23.6 Å. Its k-mesh is 3×3 for structures and 5×5 for energies, which are extrapolated from a Gaussian smearing of 0.2 eV, and have a dipole correction. The slab's runs have no spin, and each state was tested for a magnet from one start in rev-vdW-DF2. Against rev-vdW-DF2's, lengths are +1.0% in RPBE, +0.5% in BEEF-vdW, -0.8% in r²SCAN+rVV10. The guest is counted from ½ H2, in the gas, and the atom that it replaces from solid Si, which needn't be in equilibrium with this compound.", "search": "One Si atom was replaced in each of 4 of its planes. At each site, PET-MAD relaxed 32 starts up to 1.5 Å off the site, and DFT the lowest one or two that stayed within 2.4 Å of it and left the other atoms on theirs. Any structure in which whole planes of the film had slid was set aside, even if lower, since these values are for the unfaulted film. The guest may be lower between the atoms, on top of the face, or where a neighbour has filled the site, none of which is sought here, and nor is any barrier.", "known_errors": ["Our check against measurements, mostly quoted ones, had only lone atoms in pure metals, with no halogen and only two on a lattice site. It added the interstitials' zero-point energies. For the deepest H's energy against the enthalpy of solution in the bulk, in 14 cases (H), rev-vdW-DF2 was off by a mean 0.11 eV (24% of their mean size), and by 21% in the changes between them, which met our mark. The first figure is 42% in RPBE, 52% in BEEF-vdW and 23% in r²SCAN+rVV10. For the face's state against the deepest, beside the enthalpy of segregation, in 15 cases (C, S, Si and H), rev-vdW-DF2 was off by a mean 0.29 eV (23% of their mean size), and by 56% in the changes between them, which missed our mark. The first figure is 25% in RPBE, 25% in BEEF-vdW and 30% in r²SCAN+rVV10. Those on a lattice site were off by 0.70 eV (50%) and 0.75 eV (79%), against measurements that we had marked beforehand as weak.", "In random samples, the differences between a case's states and tops moved by a mean 0.01 eV (1% of their mean size) and at most 0.10 eV, in 174 cases, with two more k-points each way in rev-vdW-DF2. Lone atoms' formation energies then moved by a mean 0.01 eV (1% of their mean size) and at most 0.14 eV, in 171 cases. The Bader charges' grid wasn't tested.", "Our DFT code, a second code with its own datasets, differed on the energies between states and tops by a mean 0.02 eV (1% of their mean size) and at most 0.14 eV, in 122 cases, and in r²SCAN+rVV10 by a mean 0.02 eV (1% of their mean size) and at most 0.15 eV, in 122 cases. It didn't repeat the formation energies.", "On lattice sites, a larger slab moved those differences in rev-vdW-DF2 by a mean 0.11 eV (13% of their mean size) and at most 0.53 eV, in 18 cases, and the formation energies by a mean 0.09 eV (5% of their mean size) and at most 0.59 eV, in 20 cases.", "Between the atoms, a larger slab moved those differences in rev-vdW-DF2 by a mean 0.08 eV (4% of their mean size) and at most 0.37 eV, in 9 cases, and the formation energies by a mean 0.05 eV (4% of their mean size) and at most 0.20 eV, in 9 cases.", "With three times the starts, on the same potential, 1 of 119 states and 1 of 15 tops were new or over 0.05 eV lower."], "sites": [{"site_under_the_outermost_atoms_Å": 0.0, "the_guest_lies": "at the side of the vacancy, whose own cost these energies include", "formation_energy_eV": {"rev-vdW-DF2": 0.59, "RPBE": 0.52, "BEEF-vdW": 0.53, "r²SCAN+rVV10": 0.5, "range": "0.09 eV, 17% of their mean size", "signs": "agree"}, "energy_over_that_at_5.0_Å_eV": {"rev-vdW-DF2": -0.97, "RPBE": -1.02, "BEEF-vdW": -1.07, "r²SCAN+rVV10": -1.01, "range": "0.10 eV, 10% of their mean size", "signs": "agree"}, "in_rev-vdW-DF2": {"move_off_the_site_Å": 1.4, "height_over_the_clean_face's_outermost_atoms_Å": 0.61, "nearest_neighbours_Å": {"Ni": [1.6, 1.66]}, "bader_charge_e": -0.25, "largest_move_of_a_film_atom_Å": 0.14, "it_and_its_neighbours_Å": "H 0.00 0.00 0.61; Ni -0.09 1.41 -0.15; Ni -1.18 -0.92 -0.11"}}, {"site_under_the_outermost_atoms_Å": 1.6, "the_guest_lies": "at the side of the vacancy, whose own cost these energies include", "formation_energy_eV": {"rev-vdW-DF2": 1.51, "RPBE": 1.39, "BEEF-vdW": 1.45, "r²SCAN+rVV10": 1.45, "range": "0.12 eV, 8% of their mean size", "signs": "agree"}, "energy_over_that_at_5.0_Å_eV": {"rev-vdW-DF2": -0.06, "RPBE": -0.14, "BEEF-vdW": -0.15, "r²SCAN+rVV10": -0.07, "range": "0.09 eV, 86% of their mean size", "signs": "agree"}, "in_rev-vdW-DF2": {"move_off_the_site_Å": 2.2, "height_over_the_clean_face's_outermost_atoms_Å": 0.54, "nearest_neighbours_Å": {"Ni": [1.6, 1.67]}, "bader_charge_e": -0.23, "largest_move_of_a_film_atom_Å": 0.75, "it_and_its_neighbours_Å": "H 0.00 0.00 0.54; Ni 0.23 -1.41 -0.19; Ni 1.26 0.90 -0.10"}}, {"site_under_the_outermost_atoms_Å": 3.3, "the_guest_lies": "at the side of the vacancy, whose own cost these energies include", "formation_energy_eV": {"rev-vdW-DF2": 1.64, "RPBE": 1.6, "BEEF-vdW": 1.67, "r²SCAN+rVV10": 1.59, "range": "0.08 eV, 5% of their mean size", "signs": "agree"}, "energy_over_that_at_5.0_Å_eV": {"rev-vdW-DF2": 0.07, "RPBE": 0.07, "BEEF-vdW": 0.07, "r²SCAN+rVV10": 0.08, "range": "0.01 eV, of values near zero", "signs": "agree"}, "in_rev-vdW-DF2": {"move_off_the_site_Å": 0.95, "height_over_the_clean_face's_outermost_atoms_Å": -3.39, "nearest_neighbours_Å": {"Ni": [1.65, 1.79, 1.81]}, "bader_charge_e": -0.2, "largest_move_of_a_film_atom_Å": 0.19, "it_and_its_neighbours_Å": "H 0.00 0.00 -3.39; Ni -1.58 0.46 -3.39; Ni 0.04 -0.89 -4.95; Ni 0.03 -0.88 -1.81"}}, {"site_under_the_outermost_atoms_Å": 5.0, "the_guest_lies": "at the side of the vacancy, whose own cost these energies include", "formation_energy_eV": {"rev-vdW-DF2": 1.57, "RPBE": 1.54, "BEEF-vdW": 1.6, "r²SCAN+rVV10": 1.52, "range": "0.08 eV, 5% of their mean size", "signs": "agree"}, "in_rev-vdW-DF2": {"move_off_the_site_Å": 0.94, "height_over_the_clean_face's_outermost_atoms_Å": -5.06, "nearest_neighbours_Å": {"Ni": [1.66, 1.79, 1.79]}, "bader_charge_e": -0.2, "largest_move_of_a_film_atom_Å": 0.17, "it_and_its_neighbours_Å": "H 0.00 0.00 -5.06; Ni -0.59 1.55 -5.04; Ni 0.90 0.04 -6.60; Ni 0.90 0.05 -3.51"}}], "doubts": ["Some of these results are doubtful; see the notes after them."], "notes_on_the_results": {"doubts": ["The state at 1.6 Å isn't the lowest that was found. A structure with one of the film's atoms moved by over 1.5 Å lies 0.07 eV lower, in rev-vdW-DF2 on the structures' mesh, and such structures weren't sought for themselves."]}, "run_times": ["rev-vdW-DF2 single points on a crystal at several volumes in VASP, 2 runs (2 to 8 atoms): 395 to 1,259 s each on 16 vCPUs (AMD EPYC).", "RPBE single points on a crystal at several volumes in VASP, 2 runs (2 to 8 atoms): 23 to 200 s each on 16 vCPUs (AMD EPYC).", "BEEF-vdW single points on a crystal at several volumes in VASP, 2 runs (2 to 8 atoms): 395 to 592 s each on 16 vCPUs (AMD EPYC).", "r²SCAN+rVV10 single points on a crystal at several volumes in VASP, 2 runs (2 to 8 atoms): 367 to 719 s each on 16 vCPUs (AMD EPYC).", "a search with the learned potential PET-MAD, 5 runs (56 atoms): 50 to 61 s each on 16 vCPUs (AMD EPYC, Intel Xeon).", "rev-vdW-DF2 relaxation of a slab in VASP, with the learned potential PET-MAD choosing the steps, 10 runs (56 atoms): 355 to 667 s each on 16 vCPUs (AMD EPYC, Intel Xeon).", "rev-vdW-DF2 single point on a slab in VASP, with Bader's charges by critic2, 6 runs (56 atoms): 396 to 746 s each on 16 vCPUs (AMD EPYC).", "RPBE, BEEF-vdW and r²SCAN+rVV10 single points on a slab in VASP, 5 runs (56 atoms): 1,898 to 2,741 s each on 16 vCPUs (AMD EPYC).", "rev-vdW-DF2 test for spin in VASP, 5 runs (56 atoms): 1,442 to 5,887 s each on 16 vCPUs (AMD EPYC, Intel Xeon).", "rev-vdW-DF2 relaxation of a molecule, and its single points in four functionals, in VASP (2 atoms): 132 s on 16 vCPUs (AMD EPYC)."]}